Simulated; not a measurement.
{"formula": "Cu2MgSiS4", "space_group": "Pmn2_1", "property": "spontaneous polarisation and its reversal", "method": {"name": "r²SCAN, by the Berry phase along a path from a relaxed non-polar structure, at 0 K", "program": "The DFT code, with our own scripts for that structure, the path, the branch and the barrier", "known_error": "No measurement tests this route's polarisation, but those of 22 ferroelectric phases were typically 28% from the measured ones in our tests."}, "notes": ["The polarisation by this route is the change from the reference, a non-polar structure halfway to the reversed crystal, on the one branch that the Berry phase follows over 7 points of a path from there to the crystal, which are interpolated and not relaxed. It is the charge that this route carries, and one that moves other atoms, or turns whole molecules, can give another size or the opposite sign.", "The reference was relaxed with its symmetry held, and is given with its own axes, origin and order of sites.", "The shifts of the crystal's sites run from the reference to the crystal, and are measured from the mean of the S atoms.", "The reference is the top of the path. Another route could be easier.", "The ideal field comes from the path's steepest slope of the energy against the polarisation, with the whole crystal turning over at once. Real crystals switch at far lower fields, by moving the walls between domains, if they don't break down first.", "The remaining notes are on the crystal's structure and ground state.", "r²SCAN puts Cu's and Ag's filled d levels too high, so such a compound's gap is typically 0.6 to 1.1 eV too narrow, and can close."], "caution": "Some of these results are doubtful; see the notes after them.", "values": {"spontaneous_polarisation_μC_per_cm2": null, "switching_barrier_upper_bound_meV_per_atom": 238, "polar_well_depth_upper_bound_meV_per_atom": 238, "ideal_switching_field_upper_bound_MV_per_cm": 56.9, "polarisation_by_this_route_μC_per_cm2": 66.3, "its_components_along_the_axes_μC_per_cm2": {"c": 66.3}, "quanta_between_branches_μC_per_cm2": {"c": 33.2}, "shifts_along_the_polarisation_Å": {"Cu": 0.82, "Mg": 0.76, "Si": 0.77, "S1": 0.14, "S2": -0.17, "S3": 0.02}, "reference_band_gap_eV": 0.64, "reference_energy_above_the_crystal_meV_per_atom": 238, "reference_structure": {"space_group": "Pmmn", "origin_choice": 2, "cell": {"a": 5.583, "b": 7.932, "c": 6.71}, "sites": [["Cu", "4e", 0.25, 0.5124, 0.1768], ["Mg", "2a", 0.25, 0.25, 0.6584], ["Si", "2b", 0.25, 0.75, 0.6784], ["S", "2a", 0.25, 0.25, 0.3062], ["S", "2b", 0.25, 0.75, 0.3583], ["S", "4e", 0.25, 0.5222, 0.8398]]}}, "structure": {"cell": {"a": 7.543, "b": 6.405, "c": 6.17}, "sites": [["Cu", "4b", 0.2479, 0.1767, 0], ["Mg", "2a", 0, 0.3438, 0.4894], ["Si", "2a", 0, 0.6782, 0.9919], ["S", "2a", 0, 0.3589, 0.8887], ["S", "2a", 0, 0.6953, 0.3389], ["S", "4b", 0.2284, 0.8381, 0.8691]], "relaxed_in": "r²SCAN", "starting_structure": "a measured one from the Crystallography Open Database"}, "ground_state": {"method": "r²SCAN", "program": "dft", "energy_above_hull_meV_per_atom": 2, "magnetic_order": "none"}, "notes_on_the_results": {"notes": ["The polarisation is given as this route's and not as the crystal's, since the route breaks covalent bonds of S and Si, and so doesn't show that a field could reverse the crystal.", "The path has a gap at every point that was calculated."]}, "run_times": {"this_property": ["r²SCAN relaxation (16 atoms, 36 k-points, 14 steps): 4.0 min on 4 vCPUs (Intel Xeon).", "r²SCAN relaxation (16 atoms, 72 k-points, 5 steps): 35 s on 16 vCPUs (AMD EPYC).", "r²SCAN single point (16 atoms, 144 k-points): 20 s on 4 vCPUs (AMD EPYC).", "r²SCAN single point with band energies (16 atoms, 72 k-points, bands at 85 k-points): 19 s on 16 vCPUs (AMD EPYC).", "r²SCAN single point with band energies, 3 runs (16 atoms, 72 k-points): from 13 s (bands at 17 k-points) to 25 s (bands at 31 k-points) on 4 vCPUs (AMD EPYC), summing to 52 s.", "r²SCAN single point with Berry-phase polarisation, 7 runs (16 atoms, 150 k-points): 53 to 72 s each on 4 vCPUs (AMD EPYC), summing to 7.0 min.", "Together these used 63 vCPU-minutes."]}}